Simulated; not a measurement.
{"formula": "Ba8ZrTi7O24", "space_group": "I4mm", "property": "barrier to an ion's migration", "of": {"ion": "O", "charge": -2, "mechanism": "vacancy", "path": "the easiest that leads in all three directions"}, "method": {"name": "r²SCAN in a supercell, on paths from nudged elastic bands in the learned potential PET-MAD", "program": "The DFT code, with UPET 0.3.1 and ASE 3.30 for the paths", "known_error": "For doubly charged ions in crystals without moments we have compared only four barriers with measurements, which plain r²SCAN missed by 0.1 to 0.3 eV, three of them too low."}, "notes": ["The barrier is the least energy, above the lowest form of one isolated vacancy, at which the hops that were found join into one network in three directions. The energy to make the vacancy, its binding to other defects, and zero-point motion are left out.", "The supercell has 80 atoms and repeats every 10.0 Å, with the crystal's lattice held. The vacancy is made by removing O²⁻, against a uniform background charge, so no polaron goes with it.", "The potential's own values come from structures that the learned potential PET-MAD relaxed and DFT didn't. The potential was trained on r²SCAN, and has no notion of charge.", "An element's sites are numbered in the order in which the structure lists them.", "Fixed settings of the search for hops, unless a run says otherwise: BFGS relaxes the defect's forms to 0.015 eV/Å or for 150 steps, whichever comes first. A band starts with 5 to 9 images between its ends, and has springs of 1 eV/Å² and the improved tangent. FIRE moves it to 0.3 eV/Å or for 25 steps, and then, with its top image climbing and looser limits for the others, to 0.04 eV/Å or for 80 steps. A band that passes a resting place is split there. A top image that hasn't settled is then moved on its own, by BFGS. A hop is given up if its ends relax to other places, if over 0.12 eV/Å is left on its top image, or if an atom jumps over 2.2 Å between images. In a larger cell BFGS relaxes each form and saddle to 0.01 eV/Å or for 110 steps, with a saddle kept from moving along its band. Any band still running 120 minutes into the search is stopped, and so is any relaxation at 180 minutes.", "Fixed settings of DFT's correction of a hop: it takes up to 10 quasi-Newton steps, which start from the potential's force constants and move no atom over 0.2 Å. They end once the next is predicted to change the energy by under 0.02 eV, or 0.06 after the last that is allowed, and that change is added. A saddle whose first forces reach 0.15 eV/Å (rms) is also tested by a step off it, if any step is left.", "The remaining notes are on the crystal's structure and ground state.", "The gap in r²SCAN is typically 20 to 30% too narrow, by our tests."], "caution": "Some of these results are doubtful; see the notes after them.", "values": {"barrier_in_all_three_directions_eV": 0.8, "hops_calculated_in_DFT": [{"between": "O7 and O1", "length_Å": 2.82, "direction": "along ⟨201⟩", "saddle_above_the_lowest_form_eV": 0.67}, {"between": "O7 and O4", "length_Å": 2.93, "direction": "along ⟨201⟩", "saddle_above_the_lowest_form_eV": 0.7}, {"between": "O6 and O9", "length_Å": 2.79, "direction": "along ⟨201⟩", "saddle_above_the_lowest_form_eV": 0.74}, {"between": "O9 and O8", "length_Å": 2.83, "direction": "along ⟨110⟩", "saddle_above_the_lowest_form_eV": 0.76}, {"between": "O7 and O5", "length_Å": 2.83, "direction": "along ⟨201⟩", "saddle_above_the_lowest_form_eV": 0.8}, {"between": "O5 and O8", "length_Å": 2.91, "direction": "along ⟨201⟩", "saddle_above_the_lowest_form_eV": 0.8}, {"between": "O9 and O4", "length_Å": 2.81, "direction": "along ⟨201⟩", "saddle_above_the_lowest_form_eV": 0.8}, {"between": "O6 and O8", "length_Å": 2.82, "direction": "along ⟨201⟩", "saddle_above_the_lowest_form_eV": 0.81}, {"between": "O7 and O6", "length_Å": 2.95, "direction": "along ⟨201⟩", "saddle_above_the_lowest_form_eV": 0.86}, {"between": "O1 and O8", "length_Å": 2.9, "direction": "along ⟨201⟩", "saddle_above_the_lowest_form_eV": 0.87}], "energy_above_the_lowest_form_eV": {"O7": 0.0, "O6": 0.06, "O5": 0.06, "O9": 0.19, "O1": 0.22, "O4": 0.27, "O8": 0.28}, "neighbours_of_the_moving_ion": {"at_the_limiting_saddle": "1 Ti at 1.76 Å and 2 Ba at 2.50 Å", "nearest_other_atom_there": "O at 2.65 Å", "nearest_Ti_there_had_they_not_moved": "1.44 Å", "nearest_Ti_when_it_is_on_its_lattice_site": "1 at 1.88 Å"}, "by_the_learned_potential_alone": {"barrier_in_all_three_directions_without_size_correction_eV": 0.95, "energies_along_the_limiting_hop_without_size_correction_eV": [0.16, 0.36, 0.74, 0.95, 0.82, 0.46, 0.23], "limiting_hop_bows_by_Å": 0.1}}, "structure": {"cell": {"a": 8.01, "c": 16.438}, "sites": [["Ba", "8c", 0.2455, 0.2455, 0], ["Ba", "8c", 0.2481, 0.2481, 0.2528], ["Zr", "2a", 0, 0, 0.6266], ["Ti", "2a", 0, 0, 0.1312], ["Ti", "2a", 0, 0, 0.3795], ["Ti", "2a", 0, 0, 0.8773], ["Ti", "4b", 0, 0.5, 0.1321], ["Ti", "4b", 0, 0.5, 0.381], ["O", "2a", 0, 0, 0.2433], ["O", "2a", 0, 0, 0.4918], ["O", "2a", 0, 0, 0.7503], ["O", "2a", 0, 0, 0.9914], ["O", "4b", 0, 0.5, 0.2431], ["O", "4b", 0, 0.5, 0.4911], ["O", "8d", 0.2487, 0, 0.1222], ["O", "8d", 0.2489, 0, 0.3712], ["O", "8d", 0.2512, 0, 0.8719], ["O", "8d", 0.2592, 0, 0.6199]], "relaxed_in": "r²SCAN", "starting_structure": "an ordered model of a disordered alloy, made by putting other elements into a structure from the Materials Project or the Crystallography Open Database and relaxing it with the learned potential PET-OMat"}, "ground_state": {"method": "r²SCAN", "program": "dft", "energy_above_hull_meV_per_atom": 5, "magnetic_order": "none"}, "notes_on_the_results": {"notes": ["In PET-MAD the perfect supercell is slightly unstable: relaxed from small random shifts, its atoms end up to 0.10 Å from their sites, and its energy falls by 2.6 meV per atom, or 0.21 eV in all. The hops are those of the distorted supercell, with one of each kind standing for the rest.", "As the potential relaxes it in this supercell, without DFT, the vacancy is lowest at O6. It is 0.01 eV higher at O5, 0.03 eV higher at O7, 0.16 eV higher at O9 and 0.20 eV higher at O1.", "The barrier isn't corrected for the strain between the defect and its periodic copies, which is often worth 0.1 eV. The potential's correction, from a cell of 320 atoms (16.0 Å), wasn't applied, since the potential is too far from r²SCAN here. By a sum over point charges, the charge's interaction with its copies makes the barrier too high by about 0.5 eV divided by the static permittivity, which wasn't calculated.", "On the potential's vacancy and saddle, r²SCAN found forces of 0.12 eV/Å (rms). Relaxing them in r²SCAN moved atoms by up to 0.05 Å. That took 1 step for the vacancy and 1 step for the saddle.", "The easiest path takes 0.80 eV, by a calculation that rests partly on structures which only the potential relaxed.", "In the supercell the potential has 0.90 eV for the saddle that limits its own easiest path, and on the same structures, with no atom moved, a second potential, PET-OMat, has 0.79 eV.", "The search follows a limited number of forms and hops, and can miss a lower path. Of 45 candidate hops, 14 were followed to a saddle."]}, "run_times": {"this_property": ["The learned potential PET-MAD, relaxations and nudged elastic bands for a vacancy's hops (79 atoms, at least 14 paths, minima and saddles relaxed again with 319 atoms): 14 min on 16 vCPUs (AMD EPYC).", "The learned potential PET-MAD, finite-difference Hessian to precondition DFT's steps, 17 runs (79 atoms): 71 to 96 s each on 4 vCPUs (AMD EPYC), summing to 24 min.", "r²SCAN single point, 36 runs (79 atoms, 1 k-point, charged cell): 18 to 28 s each on 4 vCPUs (AMD EPYC), summing to 13 min.", "Together these used 6.1 vCPU-hours."]}}